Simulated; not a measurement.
{"formula": "BaZnAsF", "space_group": "P4/nmm", "property": "point defect", "of": {"defect": "Li on Zn's site"}, "method": {"name": "r²SCAN supercell at one k-point, searched from several starting structures in PBEsol, relaxed in VASP, given its energies by single points in our DFT code, corrected for its size, and set against HSE06's band edges", "program": "VASP 6.6.1 for the supercells' structures, with our DFT code for their energies, our DFT code for the band edges and the permittivity, and pydefect 0.10.1 for the correction", "known_error": "Twenty-four acceptors' levels were 0.26 eV from measured ones on average, and mostly too deep; formation energies were 0.5 eV off for Schottky and Frenkel pairs, nearly all in halides, and a like calculation of neutral oxygen vacancies was 0.8 eV off. All those tests but the oxygen vacancies' had VASP's energies for the supercells, and not our DFT code's. The cells weren't relaxed again in our DFT code, which would usually change the energies only slightly."}, "notes": ["Charges from +1 to −1 were calculated, in a supercell of 48 atoms whose images lie 9.5 Å apart. There, at one mean-value k-point, away from Γ, VASP relaxed eight defect structures with PBEsol, and then, with r²SCAN, the best at each charge that the defect held. A relaxation stops, often at its first step in the second functional, once it is predicted to gain under 4 meV more in the first or 8 meV in the second, and that gain is counted. One that runs out of steps may have up to 50 meV left. The size correction (after Kumagai and Oba) uses a static permittivity of 13.5 to 17.8 by axis.", "Only the nearest neighbours are listed, so longer bonds may be left out."], "values": {"host_band_gap_eV": 1.01, "stable_charges": [0, -1], "transition_levels": [{"charges": "0/-1", "above_valence_band_eV": 0.04, "below_conduction_band_eV": 0.97, "kind": "shallow acceptor"}], "formation_energy_with_fermi_level_at_valence_band_top_eV": {"0": 0.37, "-1": 0.41}, "formation_energy_with_fermi_level_in_mid_gap_eV": -0.09, "growth_for_these_energies": {"favours_the_defect": "most", "chemical_potentials_from_elements_at_0_K_eV": {"Li": -1.07, "Zn": -0.58}, "in_equilibrium_with": ["solid Ba₃As₄ (structure by analogy)", "solid LiF from the Materials Project", "solid Ba₂ZnAs₂ from the Materials Project", "solid LiBaF₃ from the Materials Project"]}}, "structure": {"origin_choice": 2, "cell": {"a": 4.234, "c": 9.566}, "sites": [["Ba", "2c", 0.25, 0.25, 0.3366], ["Zn", "2a", 0.75, 0.25, 0], ["As", "2c", 0.25, 0.25, 0.8455], ["F", "2b", 0.75, 0.25, 0.5]], "relaxed_in": "r²SCAN", "starting_structure": "a calculated one from the Materials Project"}, "ground_state": {"method": "r²SCAN", "program": "our DFT code", "energy_above_hull_meV_per_atom": 0, "magnetic_order": "none"}, "notes_on_the_results": {"notes": ["Aligned by the mean electrostatic potential, HSE06's valence-band top lies 0.23 eV below r²SCAN's, and its conduction-band bottom 0.19 eV above r²SCAN's, whose gap is 0.59 eV with the supercell's settings. Unless it is said below, a deep level stays put while those edges move, so its depth changes by that edge's shift.", "The formation energies and levels are from single points in our DFT code with r²SCAN, at the same k-point, on the structures that VASP relaxed: the perfect cell's and the defect's at a charge of −1. The elements' energies are our DFT code's too, as the chemical potentials are. The structures, the spins, the orbitals that decide which states count and the band masses are VASP's. So are r²SCAN's own gap and band edges above.", "The level (0/−1) is shallow: no deeper state of its hole was found by a search that began in PBEsol, and a hydrogen-like model with a calculated band mass of 0.74 free-electron masses binds it by roughly 0.038 eV.", "At a charge of −1, it has 4 As at 2.63 Å and 4 Zn at 2.91 Å, where Zn had 4 As at 2.58 Å and 4 Zn at 2.99 Å.", "F₂ is taken as no richer than at 1000 K and 1 bar, and all else is at 0 K. With the Fermi level less than 0.59 eV below the conduction-band bottom its energy is below zero, so it would form until it had pushed the Fermi level back.", "The remaining notes are on the crystal's structure and ground state.", "At its size, the gap in r²SCAN is typically 20 to 40% too narrow, by our tests, and can be under half the real one."]}, "run_times": {"this_property": ["Our DFT code, r²SCAN single point, 3 runs: from 8 s (8 atoms, 64 k-points) to 22 s (48 atoms, 1 k-point, charged cell) on 4 vCPUs, summing to 48 s.", "Our DFT code, HSE06 single point (8 atoms, 147 k-points): 38 s on 16 vCPUs (AMD EPYC).", "Our DFT code, r²SCAN single point with band energies (8 atoms, 147 k-points, bands at 4 k-points): 7 s on 4 vCPUs (AMD EPYC).", "Our DFT code, r²SCAN DFPT Γ-point phonons, permittivity and Born charges with their ground state (8 atoms, 256 k-points, further k-points of its own for the field's response): 78 s on 16 vCPUs (AMD EPYC).", "pydefect, finite-size charge corrections, 7 runs: 2 s each on 4 vCPUs, summing to 14 s.", "Its runs, timed or not, include those on the perfect crystal, and any on an element, but not those behind its hull of competing phases."]}}